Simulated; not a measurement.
{"property": "binding of a point defect to a dislocation", "host": "GaP", "host_structure": "zinc-blende", "dislocation": "Lomer edge dislocation", "burgers_vector": "1/2⟨110⟩, 3.86 Å long", "line": "⟨110⟩", "glide_plane": "{001}", "core": "P core", "form": "5/7 ring (rings as seen along the line)", "defect": "P vacancy", "series": ["Substitutes for P, and its vacancy, at the Lomer edge dislocation (P core) in GaP, by defect", "P vacancy at the dislocations of GaP, by dislocation"], "definition": "The defect's energy in the perfect crystal less that at its best place found at the core, each over the same cell without it, so that a positive value means attraction. The defect is defined by the atoms added and removed, and may take any shape. The main value has the Fermi level at the middle of each method's own gap, and on each side the charge that HSE06 makes stable there, among those found. The cores' own bands keep their filling.", "cell": "A periodic cell of 560 atoms, 15.4 Å long along the line, has two straight dislocations of opposite sign. Each lies 19 Å from the nearest other, and the cell was strained to cancel its mean stress, except along the line. The two cores are chemically unlike, and can carry opposite charges, which shifts each one's electrostatic potential. One dislocation takes the defect.", "method": "Plane-wave PAW DFT in our DFT code, at 0 K, with no vibrations or spin–orbit coupling. Every run has a cutoff of 330 eV (the middle of its fade, and below the program's default for many elements) and Gaussian smearing of 0.01 eV. r²SCAN relaxed the structures, at its own lattice. The values in HSE06 and a dielectric-dependent r²SCAN hybrid (10.7% exact exchange, which is 1/ε∞ in r²SCAN) are single points on those. Each supercell's energy follows our DFT code's search for lower electronic states, magnetic ones included. The reference is a perfect supercell of 576 atoms with the same length along the line. Forces are under 0.02 eV/Å, at the k-point (¼, ¼, ¼). Charged cells have Kumagai and Oba's correction, with r²SCAN's static permittivity (a mean of 11.4), and the two cells are aligned by the potential at the atoms farthest from the cores. A charge counts only where our own test finds its carriers bound to the defect, and not spread through the cell or along a core. A carrier that only a hybrid's own relaxation would trap is missed.", "search": "At the core the learned potential PET-MAD made 57 relaxations, from unlike sites and from random leaps. At each charge of the main search another learned potential relaxed 37 starts. In 152 more in all, a neighbour had filled the vacancy. DFT relaxed 41 structures: the lowest of those and some sites picked for their strain or bonding, and at other charges its own lowest and some with a bond opened. The perfect crystal was searched likewise, with 26 in DFT.", "known_errors": "This kind of calculation missed its small check against measurements. In Si, r²SCAN binds neutral O 44% and neutral B 90% more strongly than measured, and neutral Au 53% more weakly, though measurements average over sites. A weaker check of sites, mostly against images of nitride alloys, passed with 9 of 10: in eight cases in GaN, AlN and diamond (four from one experiment) r²SCAN puts the solute on the observed side of the core, as its size alone would, and in GaN it picks the dislocation that gathers more Al, but not the one that gathers more Mg. Binding energies in other hosts, and the charge levels, are unchecked. In 15 repeats, a cell with 1.8 times the atoms changed r²SCAN's binding by 0.025 eV (3%) on average, and by up to 0.08 eV (20%) for a charged dopant in GaAs. In 5, a longer line changed it by 0.016 eV (1%) on average. In 29 random cases, two searches from different seeds, one twice as wide and neither with exchanges of atoms, gave main values within 0.05 eV in 25. For a vacancy and an interstitial in SiC they differed by 0.6 and 0.7 eV (19 and 66%). In 6 cases the energy at some charge differed by over 0.1 eV, so the other charges and the levels are less sure. On 67 bindings in 14 semiconductors, r²SCAN in VASP differed by 0.024 eV (2%) on average, and at most by 0.18 eV (43%), for Cu in InP. That leaves out five in which VASP ended in another spin state, and those in which it gave no value. In 58 tests of r²SCAN, PBEsol and RPBE on small cells, these settings gave forces within 0.5% of those at 600 eV with the default cores.", "doubts": ["A charged defect's binding here includes the electrostatic potential of a charged line, which depends on the distance to the other core, and in a real crystal on its screening.", "Some of these results are doubtful; see the notes after them."], "charge": {"at_the_core": -1, "in_the_perfect_crystal": 1}, "binding_energy_eV": {"r²SCAN": 2.02, "HSE06": 1.84, "dielectric-dependent r²SCAN hybrid": 2.0}, "agreement": "All find attraction. They span 0.18 eV, or 9% of their mean size.", "by_charge": {"+3": {"r²SCAN at the core": "leaves holes in a band", "r²SCAN in the perfect crystal": "4 Ga at 2.87–2.88 Å from the defect's middle, 0.0 μB, and metastable, as freeing carriers to a band gains 0.21 eV"}, "+2": {"r²SCAN at the core": "not calculated", "r²SCAN in the perfect crystal": "4 Ga at 2.62–2.65 Å from the defect's middle, 1.0 μB, and metastable, as freeing carriers to a band gains 0.16 eV"}, "+1": {"r²SCAN at the core": "4 Ga at 1.85–2.38 Å from the defect's middle, 0.0 μB", "r²SCAN in the perfect crystal": "4 Ga at 2.08–2.62 Å from the defect's middle, 0.0 μB", "binding_eV": {"r²SCAN": 1.36, "HSE06": 1.41}}, "0": {"r²SCAN at the core": "4 Ga at 1.78–2.07 Å from the defect's middle, 1.0 μB", "r²SCAN in the perfect crystal": "4 Ga at 2.04–2.27 Å from the defect's middle, 1.0 μB", "binding_eV": {"r²SCAN": 1.72}}, "−1": {"r²SCAN at the core": "2 Ga + 1 P at 1.91–2.15 Å from the defect's middle, 0.0 μB", "r²SCAN in the perfect crystal": "4 Ga at 2.02 Å from the defect's middle, 0.0 μB", "binding_eV": {"r²SCAN": 1.89, "HSE06": 1.88}}, "−2": {"r²SCAN at the core": "3 Ga + 1 P at 1.59–2.19 Å from the defect's middle, 1.0 μB", "r²SCAN in the perfect crystal": "4 Ga at 1.92–1.93 Å from the defect's middle, 1.0 μB", "binding_eV": {"r²SCAN": 2.77}}, "−3": {"r²SCAN at the core": "3 Ga + 1 P at 0.85–2.57 Å from the defect's middle, 0.0 μB", "r²SCAN in the perfect crystal": "3 P + 1 Ga at 2.14–2.21 Å from the defect's middle, 0.0 μB", "binding_eV": {"r²SCAN": 3.09, "HSE06": 3.21}}}, "charge_levels": {"about": "Transitions between the charges that count, in eV above the perfect crystal's valence edge, so with no shallow, hydrogen-like ones. HSE06 has only the charges that r²SCAN makes stable, or nearly so, in or near its gap, at the core or in the crystal. The core's are given only within the window in which the clean core stays neutral, as judged by the clean array's bands and by opening a bond to trap two carriers.", "r²SCAN": {"crystal's_gap": 1.85, "in_the_perfect_crystal": {"+1/−1": 0.86, "−1/−3": 1.53}, "window": [0.34, 1.14], "at_the_core": {"+1/−1": 0.59, "−1/−2": 0.89, "−2/−3": 0.97}, "binding_eV_with_the_Fermi_level_at_the_window's_ends": [1.36, 2.31]}, "HSE06": {"crystal's_gap": 2.23, "in_the_perfect_crystal": {"+3/+1": 0.17, "+1/−1": 1.14, "−1/−3": 1.91}, "window": [0.37, 1.59], "at_the_core": {"+1/−1": 0.9, "−1/−2": 1.23, "−2/−3": 1.26}, "binding_eV_with_the_Fermi_level_at_the_window's_ends": [1.41, 2.57]}}, "by_place": {"about": "r²SCAN's binding at each unlike place that it relaxed, with the charge +1 there and in the perfect crystal. It leaves out 1 where the defect didn't hold that charge or the other dislocation changed, which may be lower. ", "columns": ["x from the core's middle (Å)", "y", "the clean site's volume (% over the crystal's)", "nearest atoms", "binding (eV)"], "rows": [[0.0, 3.8, -10.9, "4 Ga at 1.85–2.38 Å from the defect's middle", 1.36], [8.6, 0.4, 1.9, "2 Ga at 1.90–2.10 Å from the defect's middle", 0.87], [8.6, 0.4, 1.9, "3 Ga at 1.88–2.34 Å from the defect's middle", 0.84], [-1.1, 1.0, 0.9, "1 P + 1 Ga at 2.02–2.63 Å from the defect's middle", 0.44], [-9.7, -7.9, -0.1, "2 Ga at 1.92–2.07 Å from the defect's middle", 0.15, "between the dislocations"], [2.2, -2.2, 11.5, "2 Ga at 2.15 Å from the defect's middle", 0.11]]}, "structures_in_r²SCAN": {"about": "Of the main states. Atoms are given in Å from the middle of the defect, with z along the line, and at the core y normal to {001}. The crystal's nearest neighbours are 2.36 Å apart.", "clean_core": {"period_ang": 3.86, "in_7.71_ang_of_line": {"rings_of_3_4_5_or_7_atoms": {"5": 4, "7": 4}, "atoms_without_their_four_usual_neighbours": {"P bonded to 3 Ga and 1 P": 4}}, "shortest_and_longest_bonds_ang": {"Ga–P": [2.26, 2.55], "P–P": [2.24, 2.24]}, "least_and_greatest_bond_angle_deg": [94, 128]}, "at_the_core": {"ang_from_the_core's_middle": 1.5, "side": "the extra half-plane's (compressed)", "clean_site's_Voronoi_volume_percent_over_the_crystal's": 0.9, "clean_site's_neighbours": {"Ga": 3, "P": 1}, "electron's_potential_energy_at_the_clean_site_over_the_far_atoms'_eV": -0.92, "nearest_atoms": "2 Ga + 1 P at 1.91–2.15 Å from the defect's middle", "ang_off_its_site": 0.0, "host_atoms_that_moved_over_0.3_bonds": 0, "moment_added_to_the_cell_muB": 0.0, "charge_correction_eV": 0.06, "atoms": ["Ga -1.37 -1.30 0.27", "Ga -0.63 0.87 1.61", "P 2.14 -0.21 -0.04", "Ga -0.57 1.45 -2.24", "P 0.98 2.58 1.81", "Ga 2.75 1.14 1.76", "Ga 2.79 1.13 -1.80", "P 1.19 2.77 -1.91", "P -1.03 -2.97 -1.73", "P -3.72 -0.46 0.02", "P 0.01 -0.03 3.79", "P -1.06 -3.12 1.92", "P 0.04 -0.04 -3.90", "P -2.42 2.39 1.92", "P -2.53 2.49 -1.92", "Ga 1.09 4.01 0.03", "Ga 3.79 -1.78 -0.01"]}, "in_the_perfect_crystal": {"nearest_atoms": "4 Ga at 2.08–2.62 Å from the defect's middle", "ang_off_its_site": 0.0, "host_atoms_that_moved_over_0.3_bonds": 0, "moment_added_to_the_cell_muB": 0.0, "charge_correction_eV": 0.07, "atoms": ["Ga -1.00 0.59 1.73", "Ga -0.05 -2.09 0.10", "Ga 2.45 0.86 0.02", "Ga -1.25 0.86 -2.14", "P -1.08 3.02 1.87", "P 1.06 -3.04 -1.84", "P -3.30 -0.02 1.90", "P -2.21 -3.10 0.01", "P 0.00 -0.02 3.81", "P 1.09 -3.10 1.93", "P 3.33 -0.01 -1.94", "P 2.21 3.16 0.00", "P -1.10 3.16 -1.92", "P 0.02 -0.01 -3.87", "P 3.35 -0.02 1.96", "P -3.37 -0.02 -1.92"]}}, "notes_on_the_results": {"doubts": ["So whatever happens over about 5 Å from a core may owe more to the cell than to a lone dislocation."]}, "run_times": ["r²SCAN relaxation of the host alone in the dipole's cell, with a search for lower electronic states, in our DFT code (560 atoms): 37 s on one H200.", "a search of a defect's sites and shapes, with the learned potential PET-MAD, 2 runs (560 to 576 atoms): 251 to 414 s each on 16 vCPUs (AMD EPYC, Intel Xeon).", "r²SCAN relaxation of the defect in the dipole's cell, with a search for lower electronic states, in our DFT code, 41 runs (559 atoms): 41 to 164 s each on one H100.", "relaxations with a learned potential, and not DFT, 22 runs (559 to 575 atoms): 4 to 12 s each on one shared H100.", "HSE06 single point of the defect in the dipole's cell, with a search for lower electronic states, in our DFT code, 5 runs (559 atoms): 80 to 92 s each on one H100.", "HSE06 single point of the host alone in the dipole's cell, with a search for lower electronic states, in our DFT code (560 atoms): 84 s on one H200.", "r²SCAN relaxation of carriers that the clean core traps, in the dipole's cell, with a search for lower electronic states, in our DFT code, 2 runs (560 atoms): 68 to 69 s each on one H200.", "dielectric-dependent r²SCAN hybrid single point of the defect in the dipole's cell, with a search for lower electronic states, in our DFT code (559 atoms): 108 s on one H100.", "dielectric-dependent r²SCAN hybrid single point of the host alone in the dipole's cell, with a search for lower electronic states, in our DFT code (560 atoms): 104 s on one H200.", "r²SCAN relaxation of the host alone in the perfect supercell, with a search for lower electronic states, in our DFT code (576 atoms): 35 s on one H200.", "r²SCAN relaxation of the defect in the perfect supercell, with a search for lower electronic states, in our DFT code, 26 runs (575 atoms): 41 to 197 s each on one H100.", "HSE06 single point of the defect in the perfect supercell, with a search for lower electronic states, in our DFT code, 5 runs (575 atoms): 85 to 93 s each on one H100.", "HSE06 single point of the host alone in the perfect supercell, with a search for lower electronic states, in our DFT code (576 atoms): 79 s on one H200.", "dielectric-dependent r²SCAN hybrid single point of the defect in the perfect supercell, with a search for lower electronic states, in our DFT code (575 atoms): 118 s on one H100.", "dielectric-dependent r²SCAN hybrid single point of the host alone in the perfect supercell, with a search for lower electronic states, in our DFT code (576 atoms): 112 s on one H200."]}